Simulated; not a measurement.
{"series": "XPS lines: interstitial H in a stack of nitrided SiO₂ on the polar faces of 4H-SiC, by its depth at interface 2, the C face, (000-1), of 4H-SiC under nitrided SiO₂", "what_changes": "its depth. The atom with the hole differs too, as each member says", "about": "These values are gathered from the members' own records, and the series may have further members that aren't given here. A pair of members is compared in the methods that have both. The methods disagree on it if two put it in opposite orders, each by more than any stated margin, and it's otherwise too close to tell if one is within that margin. Signs are counted likewise. A percentage is null where the mean size is within the margin. Agreement between methods doesn't show that they're right.", "quantities": [{"quantity": "the change that the defect makes in an atom's C 1s binding energy, in eV, with the defect in charge +1", "methods_and_checks": ["XPS binding energies by ΔSCF in VASP 6.6.1, with plane waves to 420 eV and PAW potentials, in the screened hybrid HSE06, the meta-GGA r²SCAN and the GGA PBEsol, each self-consistent. A binding energy is the total energy with one core electron taken from one atom, less the ground state's, with the atoms held. The valence electrons relax about the hole. The hole is spherical and has no spin, and the other core electrons are frozen, so there are no multiplets, spin–orbit splittings, satellites or widths. The structures were relaxed beforehand in our DFT code's HSE06. The runs have the one k-point (¼, ¼, ¼). The electron leaves the cell, and the hole's periodic images are removed by this study's own solution of Komsa and Pasquarello's model, with the layers' calculated optical permittivities. That leaves a lone hole at its nearest interface, with the thick layer on each side going on for ever, and with any layer of under 8.5 Å between them as it is. No layer has free carriers. The defect has the lowest form that a search found near its site, from starts that were built by rule or proposed by learned potentials. It's named as it was built, and its bonds show what it became. Only a few of the added and near atoms have a hole. Most near ones were picked for a bond to an added atom or for the largest change of their potential in our DFT code, so they aren't typical. Each charge has the spin that a search for lower electronic states found in our DFT code, and keeps it with the hole. Of the charges that stayed at the defect, those given are up to three that HSE06 has lowest as the Fermi level crosses the gap of 4H-SiC, with the one at its top, and the neutral one of a bare O vacancy. None under −4 was tried, and those over +4 only for some impurities and added protons. The defect's own images are removed by that model too, with static permittivities, and its cell is lined up with the clean stack at the far atoms. Each binding energy is calculated as a difference from the same line in a gas, and put on an absolute scale by the measured C 1s at 290.91 eV in CH₄ (as given in Huang, J. Chem. Theory Comput., 20, 7990, 2024). A shift uses no measured value. The valence edge of 4H-SiC is its bulk's, at the layer's middle in the clean stack, in each functional's own bands, and a crystal's includes spin–orbit coupling. Its distance from this cell's last filled level is our DFT code's, with r²SCAN's for PBEsol. A measurement from the Fermi level is higher by that level's height over the edge. Against measurements, this study's HSE06 values (r²SCAN's at metals) were off on average by 0.32 eV (28.4%) in 55 shifts of atoms at interfaces or defects (with the right sign in 50 of the 51 of 0.3 eV or more), 0.33 eV (12.1%) in 16 shifts between layers (with the right sign in 16 of the 16 of 0.3 eV or more) and 0.42 eV (42% of a typical shift of 1 eV) in 38 lines counted from another element's or from a metal's Fermi level. Our marks are 25% with nine right signs in ten for each of the first two groups, and 0.5 eV for the third. By those, the first misses. Without GeO₂'s values, whose miss led us to change Ge's PAW file, the first group was 0.29 eV (26.6%) off, and the first misses. 49 more measured values have no calculated one. A measured peak's assignment to a bonding is itself often inferred, and some were measured on another shell, as Ga's and Ge's 3d. As a test of the frozen core, HSE06's shifts between gas molecules were set against all-electron ΔSCF in PySCF: C 1s was, on average over 6 shifts, 0.09 eV (2%) off, mostly too large. Each value is one atom's, in one small model, and atoms of one bonding differ by a few tenths of an eV in a glass. The core is frozen but for the hole."], "members": [{"member": "interstitial H, 1.6 Å into the amorphous SiO₂ from interface 1: C152, 3.5 Å from the defect's centre, with bonds to four Si", "HSE06": 1.53, "r²SCAN": 1.48, "PBEsol": 1.39}, {"member": "interstitial H, 1.6 Å into the amorphous SiO₂ from interface 1: C181, bonded to the added H, with bonds to two H and two Si", "HSE06": 0.41, "r²SCAN": 0.45, "PBEsol": 0.35}, {"member": "interstitial H, 0.8 Å into the amorphous SiO₂ from interface 2: C4, 2.0 Å from the defect's centre, with bonds to three Si and one O", "HSE06": 0.96, "r²SCAN": 0.84, "PBEsol": 0.78}, {"member": "interstitial H, 0.2 Å into the amorphous SiO₂ from interface 2: C10, 3.2 Å from the defect's centre, with bonds to three Si and one O", "HSE06": 0.58, "PBEsol": 0.52}, {"member": "interstitial H, 0.1 Å into the amorphous SiO₂ from interface 2: C10, 3.1 Å from the defect's centre, with bonds to three Si and one O", "HSE06": 0.59, "PBEsol": 0.52}, {"member": "interstitial H, at interface 2: C10, 3.0 Å from the defect's centre, with bonds to three Si and one O", "HSE06": 0.54, "r²SCAN": 0.53, "PBEsol": 0.48}, {"member": "interstitial H, 2.3 Å into the 4H-SiC from interface 2: C36, 3.2 Å from the defect's centre, with bonds to four Si", "HSE06": 0.4, "r²SCAN": 0.39, "PBEsol": 0.38}, {"member": "interstitial H, 2.3 Å into the 4H-SiC from interface 2: C41, bonded to the added H, with bonds to three Si and one H", "HSE06": 0.5, "r²SCAN": 0.53, "PBEsol": 0.44}, {"member": "interstitial H, 2.3 Å into the 4H-SiC from interface 2: C8, 2.5 Å from the defect's centre, with bonds to three Si and one O", "HSE06": 0.79, "r²SCAN": 0.76, "PBEsol": 0.73}]}, {"quantity": "the change that the defect makes in an atom's C 1s binding energy, in eV, with the defect in charge −1", "methods_and_checks": ["XPS binding energies by ΔSCF in VASP 6.6.1, with plane waves to 420 eV and PAW potentials, in the screened hybrid HSE06, the meta-GGA r²SCAN and the GGA PBEsol, each self-consistent. A binding energy is the total energy with one core electron taken from one atom, less the ground state's, with the atoms held. The valence electrons relax about the hole. The hole is spherical and has no spin, and the other core electrons are frozen, so there are no multiplets, spin–orbit splittings, satellites or widths. The structures were relaxed beforehand in our DFT code's HSE06. The runs have the one k-point (¼, ¼, ¼). The electron leaves the cell, and the hole's periodic images are removed by this study's own solution of Komsa and Pasquarello's model, with the layers' calculated optical permittivities. That leaves a lone hole at its nearest interface, with the thick layer on each side going on for ever, and with any layer of under 8.5 Å between them as it is. No layer has free carriers. The defect has the lowest form that a search found near its site, from starts that were built by rule or proposed by learned potentials. It's named as it was built, and its bonds show what it became. Only a few of the added and near atoms have a hole. Most near ones were picked for a bond to an added atom or for the largest change of their potential in our DFT code, so they aren't typical. Each charge has the spin that a search for lower electronic states found in our DFT code, and keeps it with the hole. Of the charges that stayed at the defect, those given are up to three that HSE06 has lowest as the Fermi level crosses the gap of 4H-SiC, with the one at its top, and the neutral one of a bare O vacancy. None under −4 was tried, and those over +4 only for some impurities and added protons. The defect's own images are removed by that model too, with static permittivities, and its cell is lined up with the clean stack at the far atoms. Each binding energy is calculated as a difference from the same line in a gas, and put on an absolute scale by the measured C 1s at 290.91 eV in CH₄ (as given in Huang, J. Chem. Theory Comput., 20, 7990, 2024). A shift uses no measured value. The valence edge of 4H-SiC is its bulk's, at the layer's middle in the clean stack, in each functional's own bands, and a crystal's includes spin–orbit coupling. Its distance from this cell's last filled level is our DFT code's, with r²SCAN's for PBEsol. A measurement from the Fermi level is higher by that level's height over the edge. Against measurements, this study's HSE06 values (r²SCAN's at metals) were off on average by 0.32 eV (28.4%) in 55 shifts of atoms at interfaces or defects (with the right sign in 50 of the 51 of 0.3 eV or more), 0.33 eV (12.1%) in 16 shifts between layers (with the right sign in 16 of the 16 of 0.3 eV or more) and 0.42 eV (42% of a typical shift of 1 eV) in 38 lines counted from another element's or from a metal's Fermi level. Our marks are 25% with nine right signs in ten for each of the first two groups, and 0.5 eV for the third. By those, the first misses. Without GeO₂'s values, whose miss led us to change Ge's PAW file, the first group was 0.29 eV (26.6%) off, and the first misses. 49 more measured values have no calculated one. A measured peak's assignment to a bonding is itself often inferred, and some were measured on another shell, as Ga's and Ge's 3d. As a test of the frozen core, HSE06's shifts between gas molecules were set against all-electron ΔSCF in PySCF: C 1s was, on average over 6 shifts, 0.09 eV (2%) off, mostly too large. Each value is one atom's, in one small model, and atoms of one bonding differ by a few tenths of an eV in a glass. The core is frozen but for the hole."], "members": [{"member": "interstitial H, 5.3 Å into the amorphous SiO₂ from interface 1: C152, 7.1 Å from the defect's centre, with bonds to four Si", "note": "With the defect in charge −1, Si221 lies 1.4 Å from its own site in the clean stack. ", "HSE06": -0.24, "r²SCAN": -0.24, "PBEsol": -0.23}, {"member": "interstitial H, 5.3 Å into the amorphous SiO₂ from interface 1: C181, 4.8 Å from the defect's centre, with bonds to three Si and one H", "note": "With the defect in charge −1, Si221 lies 1.4 Å from its own site in the clean stack. ", "HSE06": -0.27, "r²SCAN": -0.27, "PBEsol": -0.25}, {"member": "interstitial H, 0.7 Å into the amorphous SiO₂ from interface 2: C4, 1.6 Å from the defect's centre, with bonds to three Si", "note": "With the defect in charge −1, the H is no atom or hydride, but still a proton on an anion, and each electron beyond charge +1 lies on the stack's own atoms beside it; some of its carriers may lie in one of the stack's own traps, and not on the defect.", "HSE06": -3.85, "r²SCAN": -3.78, "PBEsol": -3.58}, {"member": "interstitial H, 0.5 Å into the amorphous SiO₂ from interface 2: C10, 1.6 Å from the defect's centre, with bonds to three Si", "note": "With the defect in charge −1, the H is no atom or hydride, but still a proton on an anion, and each electron beyond charge +1 lies on the stack's own atoms beside it; some of its carriers may lie in one of the stack's own traps, and not on the defect."}, {"member": "interstitial H, 0.2 Å into the amorphous SiO₂ from interface 2: C10, bonded to the added H, with bonds to three Si and one H", "note": "With the defect in charge −1, O233 lies 1.5 Å from its own site in the clean stack.", "HSE06": -2.51, "r²SCAN": -2.46, "PBEsol": -2.39}, {"member": "interstitial H, 2.1 Å into the 4H-SiC from interface 2: C36, 1.9 Å from the defect's centre, with bonds to three Si", "HSE06": -2.08, "r²SCAN": -2.05, "PBEsol": -1.89}, {"member": "interstitial H, 2.1 Å into the 4H-SiC from interface 2: C41, 2.4 Å from the defect's centre, with bonds to four Si", "HSE06": -0.76, "r²SCAN": -0.75, "PBEsol": -0.7}, {"member": "interstitial H, 2.1 Å into the 4H-SiC from interface 2: C8, bonded to the added H, with bonds to three Si and one H", "HSE06": -2.89, "r²SCAN": -2.83, "PBEsol": -2.76}]}, {"quantity": "the change that the defect makes in an atom's O 1s binding energy, in eV, with the defect in charge +1", "methods_and_checks": ["XPS binding energies by ΔSCF in VASP 6.6.1, with plane waves to 420 eV and PAW potentials, in the screened hybrid HSE06, the meta-GGA r²SCAN and the GGA PBEsol, each self-consistent. A binding energy is the total energy with one core electron taken from one atom, less the ground state's, with the atoms held. The valence electrons relax about the hole. The hole is spherical and has no spin, and the other core electrons are frozen, so there are no multiplets, spin–orbit splittings, satellites or widths. The structures were relaxed beforehand in our DFT code's HSE06. The runs have the one k-point (¼, ¼, ¼). The electron leaves the cell, and the hole's periodic images are removed by this study's own solution of Komsa and Pasquarello's model, with the layers' calculated optical permittivities. That leaves a lone hole at its nearest interface, with the thick layer on each side going on for ever, and with any layer of under 8.5 Å between them as it is. No layer has free carriers. The defect has the lowest form that a search found near its site, from starts that were built by rule or proposed by learned potentials. It's named as it was built, and its bonds show what it became. Only a few of the added and near atoms have a hole. Most near ones were picked for a bond to an added atom or for the largest change of their potential in our DFT code, so they aren't typical. Each charge has the spin that a search for lower electronic states found in our DFT code, and keeps it with the hole. Of the charges that stayed at the defect, those given are up to three that HSE06 has lowest as the Fermi level crosses the gap of 4H-SiC, with the one at its top, and the neutral one of a bare O vacancy. None under −4 was tried, and those over +4 only for some impurities and added protons. The defect's own images are removed by that model too, with static permittivities, and its cell is lined up with the clean stack at the far atoms. Each binding energy is calculated as a difference from the same line in a gas, and put on an absolute scale by the measured O 1s at 539.9 eV in H₂O (as given in Huang, J. Chem. Theory Comput., 20, 7990, 2024). A shift uses no measured value. The valence edge of 4H-SiC is its bulk's, at the layer's middle in the clean stack, in each functional's own bands, and a crystal's includes spin–orbit coupling. Its distance from this cell's last filled level is our DFT code's, with r²SCAN's for PBEsol. A measurement from the Fermi level is higher by that level's height over the edge. Against measurements, this study's HSE06 values (r²SCAN's at metals) were off on average by 0.32 eV (28.4%) in 55 shifts of atoms at interfaces or defects (with the right sign in 50 of the 51 of 0.3 eV or more), 0.33 eV (12.1%) in 16 shifts between layers (with the right sign in 16 of the 16 of 0.3 eV or more) and 0.42 eV (42% of a typical shift of 1 eV) in 38 lines counted from another element's or from a metal's Fermi level. Our marks are 25% with nine right signs in ten for each of the first two groups, and 0.5 eV for the third. By those, the first misses. Without GeO₂'s values, whose miss led us to change Ge's PAW file, the first group was 0.29 eV (26.6%) off, and the first misses. 49 more measured values have no calculated one. A measured peak's assignment to a bonding is itself often inferred, and some were measured on another shell, as Ga's and Ge's 3d. Of the shifts in the first two groups, O's 12 were 0.50 eV (32.1%) off. As a test of the frozen core, HSE06's shifts between gas molecules were set against all-electron ΔSCF in PySCF: O 1s was, on average over 15 shifts, 0.02 eV (1%) off. Each value is one atom's, in one small model, and atoms of one bonding differ by a few tenths of an eV in a glass. The core is frozen but for the hole."], "members": [{"member": "interstitial H, 0.8 Å into the amorphous SiO₂ from interface 2: O270, bonded to the added H, with bonds to one C, one H and one Si", "HSE06": 2.86, "r²SCAN": 2.77, "PBEsol": 2.6}, {"member": "interstitial H, 0.2 Å into the amorphous SiO₂ from interface 2: O233, 3.0 Å from the defect's centre, with bonds to one C and one Si", "HSE06": 0.51, "r²SCAN": 0.5, "PBEsol": 0.46}, {"member": "interstitial H, 0.1 Å into the amorphous SiO₂ from interface 2: O233, 2.6 Å from the defect's centre, with bonds to one C and one Si", "HSE06": 0.6, "r²SCAN": 0.58, "PBEsol": 0.54}, {"member": "interstitial H, at interface 2: O233, 2.6 Å from the defect's centre, with bonds to one C and one Si", "HSE06": 0.58, "r²SCAN": 0.56, "PBEsol": 0.52}], "agreement": {"margin": 0.1, "all methods": {"on_each_member's_sign": {"agree": 4, "disagree": 0}, "on_each_pair's_order": {"agree": 3, "disagree": 0, "too_close_to_tell": 3}}, "r²SCAN against HSE06": {"on_each_member's_sign": {"agree": 4, "disagree": 0}, "on_each_pair's_order": {"agree": 3, "disagree": 0, "too_close_to_tell": 3}, "mean_difference": -0.035, "mean_absolute_difference_as_percent_of_the_mean_size": 3.1, "mean_absolute_difference_in_changes_between_members_as_percent_of_their_mean_size": 3.4}, "PBEsol against HSE06": {"on_each_member's_sign": {"agree": 4, "disagree": 0}, "on_each_pair's_order": {"agree": 3, "disagree": 0, "too_close_to_tell": 3}, "mean_difference": -0.107, "mean_absolute_difference_as_percent_of_the_mean_size": 9.5, "mean_absolute_difference_in_changes_between_members_as_percent_of_their_mean_size": 8.9}}}, {"quantity": "the change that the defect makes in an atom's O 1s binding energy, in eV, with the defect in charge −1", "methods_and_checks": ["XPS binding energies by ΔSCF in VASP 6.6.1, with plane waves to 420 eV and PAW potentials, in the screened hybrid HSE06, the meta-GGA r²SCAN and the GGA PBEsol, each self-consistent. A binding energy is the total energy with one core electron taken from one atom, less the ground state's, with the atoms held. The valence electrons relax about the hole. The hole is spherical and has no spin, and the other core electrons are frozen, so there are no multiplets, spin–orbit splittings, satellites or widths. The structures were relaxed beforehand in our DFT code's HSE06. The runs have the one k-point (¼, ¼, ¼). The electron leaves the cell, and the hole's periodic images are removed by this study's own solution of Komsa and Pasquarello's model, with the layers' calculated optical permittivities. That leaves a lone hole at its nearest interface, with the thick layer on each side going on for ever, and with any layer of under 8.5 Å between them as it is. No layer has free carriers. The defect has the lowest form that a search found near its site, from starts that were built by rule or proposed by learned potentials. It's named as it was built, and its bonds show what it became. Only a few of the added and near atoms have a hole. Most near ones were picked for a bond to an added atom or for the largest change of their potential in our DFT code, so they aren't typical. Each charge has the spin that a search for lower electronic states found in our DFT code, and keeps it with the hole. Of the charges that stayed at the defect, those given are up to three that HSE06 has lowest as the Fermi level crosses the gap of 4H-SiC, with the one at its top, and the neutral one of a bare O vacancy. None under −4 was tried, and those over +4 only for some impurities and added protons. The defect's own images are removed by that model too, with static permittivities, and its cell is lined up with the clean stack at the far atoms. Each binding energy is calculated as a difference from the same line in a gas, and put on an absolute scale by the measured O 1s at 539.9 eV in H₂O (as given in Huang, J. Chem. Theory Comput., 20, 7990, 2024). A shift uses no measured value. The valence edge of 4H-SiC is its bulk's, at the layer's middle in the clean stack, in each functional's own bands, and a crystal's includes spin–orbit coupling. Its distance from this cell's last filled level is our DFT code's, with r²SCAN's for PBEsol. A measurement from the Fermi level is higher by that level's height over the edge. Against measurements, this study's HSE06 values (r²SCAN's at metals) were off on average by 0.32 eV (28.4%) in 55 shifts of atoms at interfaces or defects (with the right sign in 50 of the 51 of 0.3 eV or more), 0.33 eV (12.1%) in 16 shifts between layers (with the right sign in 16 of the 16 of 0.3 eV or more) and 0.42 eV (42% of a typical shift of 1 eV) in 38 lines counted from another element's or from a metal's Fermi level. Our marks are 25% with nine right signs in ten for each of the first two groups, and 0.5 eV for the third. By those, the first misses. Without GeO₂'s values, whose miss led us to change Ge's PAW file, the first group was 0.29 eV (26.6%) off, and the first misses. 49 more measured values have no calculated one. A measured peak's assignment to a bonding is itself often inferred, and some were measured on another shell, as Ga's and Ge's 3d. Of the shifts in the first two groups, O's 12 were 0.50 eV (32.1%) off. As a test of the frozen core, HSE06's shifts between gas molecules were set against all-electron ΔSCF in PySCF: O 1s was, on average over 15 shifts, 0.02 eV (1%) off. Each value is one atom's, in one small model, and atoms of one bonding differ by a few tenths of an eV in a glass. The core is frozen but for the hole."], "members": [{"member": "interstitial H, 0.7 Å into the amorphous SiO₂ from interface 2: O270, bonded to the added H, with bonds to one H and one Si", "note": "With the defect in charge −1, the H is no atom or hydride, but still a proton on an anion, and each electron beyond charge +1 lies on the stack's own atoms beside it; some of its carriers may lie in one of the stack's own traps, and not on the defect.", "HSE06": -1.74, "r²SCAN": -1.69, "PBEsol": -1.69}, {"member": "interstitial H, 0.5 Å into the amorphous SiO₂ from interface 2: O233, bonded to the added H, with bonds to one H and one Si", "note": "With the defect in charge −1, the H is no atom or hydride, but still a proton on an anion, and each electron beyond charge +1 lies on the stack's own atoms beside it; some of its carriers may lie in one of the stack's own traps, and not on the defect."}, {"member": "interstitial H, 0.2 Å into the amorphous SiO₂ from interface 2: O233, 2.2 Å from the defect's centre, with bonds to two Si", "note": "With the defect in charge −1, O233 lies 1.5 Å from its own site in the clean stack.", "HSE06": -1.54, "r²SCAN": -1.51, "PBEsol": -1.48}, {"member": "interstitial H, 0.2 Å into the amorphous SiO₂ from interface 2: O233, 2.3 Å from the defect's centre, with bonds to two Si", "note": "With the defect in charge −1, O233 lies 1.5 Å from its own site in the clean stack.", "HSE06": -1.54, "r²SCAN": -1.51, "PBEsol": -1.48}]}, {"quantity": "the change that the defect makes in an atom's N 1s binding energy, in eV, with the defect in charge −1", "methods_and_checks": ["XPS binding energies by ΔSCF in VASP 6.6.1, with plane waves to 420 eV and PAW potentials, in the screened hybrid HSE06, the meta-GGA r²SCAN and the GGA PBEsol, each self-consistent. A binding energy is the total energy with one core electron taken from one atom, less the ground state's, with the atoms held. The valence electrons relax about the hole. The hole is spherical and has no spin, and the other core electrons are frozen, so there are no multiplets, spin–orbit splittings, satellites or widths. The structures were relaxed beforehand in our DFT code's HSE06. The runs have the one k-point (¼, ¼, ¼). The electron leaves the cell, and the hole's periodic images are removed by this study's own solution of Komsa and Pasquarello's model, with the layers' calculated optical permittivities. That leaves a lone hole at its nearest interface, with the thick layer on each side going on for ever, and with any layer of under 8.5 Å between them as it is. No layer has free carriers. The defect has the lowest form that a search found near its site, from starts that were built by rule or proposed by learned potentials. It's named as it was built, and its bonds show what it became. Only a few of the added and near atoms have a hole. Most near ones were picked for a bond to an added atom or for the largest change of their potential in our DFT code, so they aren't typical. Each charge has the spin that a search for lower electronic states found in our DFT code, and keeps it with the hole. Of the charges that stayed at the defect, those given are up to three that HSE06 has lowest as the Fermi level crosses the gap of 4H-SiC, with the one at its top, and the neutral one of a bare O vacancy. None under −4 was tried, and those over +4 only for some impurities and added protons. The defect's own images are removed by that model too, with static permittivities, and its cell is lined up with the clean stack at the far atoms. Each binding energy is calculated as a difference from the same line in a gas, and put on an absolute scale by the measured N 1s at 405.56 eV in NH₃ (as given in Huang, J. Chem. Theory Comput., 20, 7990, 2024). A shift uses no measured value. The valence edge of 4H-SiC is its bulk's, at the layer's middle in the clean stack, in each functional's own bands, and a crystal's includes spin–orbit coupling. Its distance from this cell's last filled level is our DFT code's, with r²SCAN's for PBEsol. A measurement from the Fermi level is higher by that level's height over the edge. Against measurements, this study's HSE06 values (r²SCAN's at metals) were off on average by 0.32 eV (28.4%) in 55 shifts of atoms at interfaces or defects (with the right sign in 50 of the 51 of 0.3 eV or more), 0.33 eV (12.1%) in 16 shifts between layers (with the right sign in 16 of the 16 of 0.3 eV or more) and 0.42 eV (42% of a typical shift of 1 eV) in 38 lines counted from another element's or from a metal's Fermi level. Our marks are 25% with nine right signs in ten for each of the first two groups, and 0.5 eV for the third. By those, the first misses. Without GeO₂'s values, whose miss led us to change Ge's PAW file, the first group was 0.29 eV (26.6%) off, and the first misses. 49 more measured values have no calculated one. A measured peak's assignment to a bonding is itself often inferred, and some were measured on another shell, as Ga's and Ge's 3d. As a test of the frozen core, HSE06's shifts between gas molecules were set against all-electron ΔSCF in PySCF: N 1s was, on average over 5 shifts, 0.07 eV (2%) off. Each value is one atom's, in one small model, and atoms of one bonding differ by a few tenths of an eV in a glass. The core is frozen but for the hole."], "members": [{"member": "interstitial H, 0.5 Å into the amorphous SiO₂ from interface 2: N9, 2.8 Å from the defect's centre, with bonds to three Si", "note": "With the defect in charge −1, the H is no atom or hydride, but still a proton on an anion, and each electron beyond charge +1 lies on the stack's own atoms beside it; some of its carriers may lie in one of the stack's own traps, and not on the defect."}, {"member": "interstitial H, 0.2 Å into the amorphous SiO₂ from interface 2: N14, 3.2 Å from the defect's centre, with bonds to three Si", "note": "With the defect in charge −1, O233 lies 1.5 Å from its own site in the clean stack.", "HSE06": -0.38, "r²SCAN": -0.38, "PBEsol": -0.35}, {"member": "interstitial H, 0.2 Å into the amorphous SiO₂ from interface 2: N15, 2.9 Å from the defect's centre, with bonds to three Si", "note": "With the defect in charge −1, O233 lies 1.5 Å from its own site in the clean stack.", "HSE06": -0.45, "r²SCAN": -0.44, "PBEsol": -0.41}]}, {"quantity": "the change that the defect makes in an atom's N 1s binding energy, in eV, with the defect in charge +1", "methods_and_checks": ["XPS binding energies by ΔSCF in VASP 6.6.1, with plane waves to 420 eV and PAW potentials, in the screened hybrid HSE06, the meta-GGA r²SCAN and the GGA PBEsol, each self-consistent. A binding energy is the total energy with one core electron taken from one atom, less the ground state's, with the atoms held. The valence electrons relax about the hole. The hole is spherical and has no spin, and the other core electrons are frozen, so there are no multiplets, spin–orbit splittings, satellites or widths. The structures were relaxed beforehand in our DFT code's HSE06. The runs have the one k-point (¼, ¼, ¼). The electron leaves the cell, and the hole's periodic images are removed by this study's own solution of Komsa and Pasquarello's model, with the layers' calculated optical permittivities. That leaves a lone hole at its nearest interface, with the thick layer on each side going on for ever, and with any layer of under 8.5 Å between them as it is. No layer has free carriers. The defect has the lowest form that a search found near its site, from starts that were built by rule or proposed by learned potentials. It's named as it was built, and its bonds show what it became. Only a few of the added and near atoms have a hole. Most near ones were picked for a bond to an added atom or for the largest change of their potential in our DFT code, so they aren't typical. Each charge has the spin that a search for lower electronic states found in our DFT code, and keeps it with the hole. Of the charges that stayed at the defect, those given are up to three that HSE06 has lowest as the Fermi level crosses the gap of 4H-SiC, with the one at its top, and the neutral one of a bare O vacancy. None under −4 was tried, and those over +4 only for some impurities and added protons. The defect's own images are removed by that model too, with static permittivities, and its cell is lined up with the clean stack at the far atoms. Each binding energy is calculated as a difference from the same line in a gas, and put on an absolute scale by the measured N 1s at 405.56 eV in NH₃ (as given in Huang, J. Chem. Theory Comput., 20, 7990, 2024). A shift uses no measured value. The valence edge of 4H-SiC is its bulk's, at the layer's middle in the clean stack, in each functional's own bands, and a crystal's includes spin–orbit coupling. Its distance from this cell's last filled level is our DFT code's, with r²SCAN's for PBEsol. A measurement from the Fermi level is higher by that level's height over the edge. Against measurements, this study's HSE06 values (r²SCAN's at metals) were off on average by 0.32 eV (28.4%) in 55 shifts of atoms at interfaces or defects (with the right sign in 50 of the 51 of 0.3 eV or more), 0.33 eV (12.1%) in 16 shifts between layers (with the right sign in 16 of the 16 of 0.3 eV or more) and 0.42 eV (42% of a typical shift of 1 eV) in 38 lines counted from another element's or from a metal's Fermi level. Our marks are 25% with nine right signs in ten for each of the first two groups, and 0.5 eV for the third. By those, the first misses. Without GeO₂'s values, whose miss led us to change Ge's PAW file, the first group was 0.29 eV (26.6%) off, and the first misses. 49 more measured values have no calculated one. A measured peak's assignment to a bonding is itself often inferred, and some were measured on another shell, as Ga's and Ge's 3d. As a test of the frozen core, HSE06's shifts between gas molecules were set against all-electron ΔSCF in PySCF: N 1s was, on average over 5 shifts, 0.07 eV (2%) off. Each value is one atom's, in one small model, and atoms of one bonding differ by a few tenths of an eV in a glass. The core is frozen but for the hole."], "members": [{"member": "interstitial H, 0.2 Å into the amorphous SiO₂ from interface 2: N15, bonded to the added H, with bonds to three Si and one H", "HSE06": 2.72, "r²SCAN": 2.69, "PBEsol": 2.52}, {"member": "interstitial H, 0.1 Å into the amorphous SiO₂ from interface 2: N9, bonded to the added H, with bonds to three Si and one H", "HSE06": 2.66, "r²SCAN": 2.64, "PBEsol": 2.45}, {"member": "interstitial H, at interface 2: N14, bonded to the added H, with bonds to three Si and one H", "HSE06": 2.57, "r²SCAN": 2.55, "PBEsol": 2.36}], "agreement": {"margin": 0.1, "all methods": {"on_each_member's_sign": {"agree": 3, "disagree": 0}, "on_each_pair's_order": {"agree": 1, "disagree": 0, "too_close_to_tell": 2}}, "r²SCAN against HSE06": {"on_each_member's_sign": {"agree": 3, "disagree": 0}, "on_each_pair's_order": {"agree": 1, "disagree": 0, "too_close_to_tell": 2}, "mean_difference": -0.0233, "mean_absolute_difference_as_percent_of_the_mean_size": 0.9, "mean_absolute_difference_in_changes_between_members_as_percent_of_their_mean_size": 6.7}, "PBEsol against HSE06": {"on_each_member's_sign": {"agree": 3, "disagree": 0}, "on_each_pair's_order": {"agree": 1, "disagree": 0, "too_close_to_tell": 2}, "mean_difference": -0.207, "mean_absolute_difference_as_percent_of_the_mean_size": 7.8, "mean_absolute_difference_in_changes_between_members_as_percent_of_their_mean_size": 6.7}}}]}